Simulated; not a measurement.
{"material": "amorphous Sc₃₇Al₃₆Hf₂₇ oxide", "family": "amorphous high-κ oxides", "design": {"base": "Hf", "second": "Sc", "second_percent": 37, "third": "Al", "third_percent": 36, "fourth": null, "fourth_percent": 0, "nitrogen": 0}, "nominal_atomic_percent": {"Al": 13.66, "Hf": 10.25, "O": 62.05, "Sc": 14.04}, "method": "One cell of this glass, which learned potentials quenched from the melt and DFT then relaxed. One cell's values scatter about the glass's. Springs kept the hot anions from pairing. So fast a quench leaves more disorder than a real glass has, and the composition may really crystallise or unmix. VASP then calculated the cells in r²SCAN+rVV10 at one k-point, without spin. A cell counts as relaxed if no force is over 0.15 eV/Å. A learned potential proposes how the ions follow a strain or a field, and directions in which it slides are pinned. That can leave one cell's modulus a fifth too high. The moduli are Voigt's averages, an upper bound. Neighbours are counted within 1.32 times the cation's usual distance to its three nearest anions, and their means are over the cations. The mean bond length averages each kind of bond's median. The formation energy is from the elements' crystals and molecules, whose runs had their own cutoff and k-meshes, with no correction. The electrons' responses are plain r²SCAN's. The spectrum is of independent electrons on a finer mesh, with the empty bands raised by HSE06's shift. Tauc's line is fitted where α is 30,000 to 200,000 per cm, and no gap is given where it ends well below the cells' lowest transitions. The index is at 633 nm, from ε∞ in a finite field, with that spectrum's dispersion.", "check_against_measurements": {"summary": "Against measurements on dense films and bulk glasses of oxides and oxynitrides, this method's mean error, and its root-mean-square error in a change, were: density 1% low and 5% (45 cases); Young's modulus 18% low and 21% (29 cases); index 1% high and 3% (34 cases); dielectric constant κ 3% low and 37% (76 cases); Tauc gap 13% low and 23% (31 cases, and 1 with no value). Over amorphous materials of all sorts, they were 1% high and 2% for 50 bond lengths, and 1% high and 13% for 53 coordination numbers. No formation energy or thermal conductivity was compared.", "properties": {"density": {"bar": "met", "least_change_taken_as_resolved": "12%"}, "Young's modulus": {"bar": "missed, with an error in a change of 21% (23% among films), against a bar of 11% and 64% for predicting no change", "least_change_taken_as_resolved": "26%"}, "refractive index": {"bar": "missed, with an error in a change of 4.1% among films, against a bar of 3.5% and 19% for predicting no change", "least_change_taken_as_resolved": "7%"}, "dielectric constant κ": {"bar": "missed, with an error in a change of 37% (45% among films), against a bar of 15% and 90% for predicting no change", "least_change_taken_as_resolved": "57%"}, "Tauc gap": {"bar": "missed, with an error in a change of 23%, against a bar of 9% and 39% for predicting no change", "least_change_taken_as_resolved": "26%"}, "mean bond length": {"bar": "missed, with an error in a change of 2.7% among films, against a bar of 2% and 22% for predicting no change", "least_change_taken_as_resolved": "4%"}, "mean coordination number": {"bar": "missed, with an error in a change of 13% (15% among films), against a bar of 10% and 69% for predicting no change", "least_change_taken_as_resolved": "17%"}}}, "atoms_in_the_cell": {"Al": 14, "Hf": 10, "O": 62, "Sc": 14}, "density_g_per_cm3": 5.296, "youngs_modulus_gpa": 145.816, "mean_coordination": 5.447, "mean_bond_length_angstrom": 2.014, "formation_energy_ev_per_atom": -3.58, "static_dielectric_constant": 14.025, "refractive_index": 1.942, "tauc_gap_ev": 5.714, "bulk_modulus_gpa": 126.378, "shear_modulus_gpa": 55.753, "electronic_dielectric_constant": 3.677, "hse06_gap_between_levels_at_gamma_ev": 5.566, "failures": [], "structure_from_the_learned_potential": {"cubic_cell_side_angstrom": 10.586, "positions_angstrom": {"Al": [[3.632, 5.252, 6.078], [4.024, 5.11, 10.146], [2.656, 2.42, 4.003], [8.485, 2.023, 1.274], [0.738, 6.839, 2.278], [3.329, 8.304, 7.239], [8.126, 2.703, 9.077], [2.053, 3.436, 9.427], [2.265, 10.033, 9.477], [5.248, 1.515, 2.941], [8.454, 1.467, 5.914], [4.841, 0.162, 5.236], [8.345, 7.983, 10.326], [2.324, 1.457, 1.255]], "Hf": [[7.921, 6.728, 2.602], [2.094, 8.952, 4.445], [4.168, 8.065, 1.479], [5.989, 7.021, 7.698], [4.854, 2.262, 7.878], [7.454, 10.021, 2.524], [4.512, 4.92, 2.624], [5.526, 9.766, 9.806], [8.943, 5.801, 7.529], [9.205, 10.519, 8.892]], "O": [[1.918, 5.197, 6.115], [5.58, 6.806, 2.528], [4.102, 6.739, 6.878], [0.63, 5.526, 1.105], [5.257, 4.426, 0.766], [1.773, 7.028, 3.692], [5.55, 1.011, 6.542], [7.936, 6.387, 0.629], [3.861, 9.322, 5.734], [7.539, 5.171, 3.81], [1.305, 8.0, 1.074], [7.527, 9.49, 9.653], [8.549, 0.047, 4.726], [10.573, 6.589, 8.461], [9.627, 7.345, 6.078], [2.16, 8.382, 8.661], [7.552, 2.784, 5.218], [9.436, 3.083, 2.339], [5.581, 1.047, 9.486], [0.642, 10.442, 8.419], [2.374, 5.193, 9.406], [2.835, 3.904, 2.999], [3.805, 8.715, 3.282], [4.101, 1.566, 1.493], [9.025, 1.505, 10.183], [1.728, 7.943, 6.167], [3.855, 3.248, 9.499], [8.615, 8.601, 1.502], [9.089, 9.529, 7.2], [9.682, 4.751, 6.038], [5.457, 3.29, 3.368], [9.217, 0.472, 2.093], [6.434, 8.209, 6.079], [6.409, 3.221, 8.713], [7.75, 7.016, 8.809], [4.597, 3.842, 6.546], [10.047, 2.113, 5.361], [1.157, 2.807, 8.07], [0.61, 9.492, 3.154], [3.522, 6.21, 0.994], [3.162, 0.602, 8.32], [6.992, 5.559, 6.699], [1.634, 2.869, 0.441], [1.531, 0.142, 0.394], [8.466, 1.532, 7.695], [1.155, 10.479, 5.435], [9.815, 6.72, 3.216], [3.898, 1.204, 4.135], [4.89, 8.712, 8.247], [2.237, 2.422, 5.675], [5.935, 9.146, 1.189], [7.537, 3.257, 0.312], [7.306, 8.302, 3.731], [5.94, 0.011, 3.827], [3.666, 9.346, 10.573], [8.752, 4.345, 8.862], [9.938, 8.762, 9.885], [4.629, 5.674, 4.604], [5.315, 5.961, 9.308], [6.765, 1.322, 1.778], [0.446, 4.382, 4.014], [1.472, 1.685, 2.851]], "Sc": [[6.244, 4.218, 5.224], [7.058, 5.046, 10.033], [1.661, 1.017, 7.074], [9.072, 3.826, 4.197], [0.775, 3.804, 2.101], [10.482, 0.652, 3.934], [5.577, 2.488, 0.276], [1.243, 6.697, 10.028], [0.268, 8.401, 7.549], [8.271, 8.766, 5.576], [0.012, 9.568, 1.217], [5.318, 7.727, 4.44], [0.748, 3.597, 6.242], [0.49, 6.222, 5.054]]}}, "structure_relaxed_by_dft": {"cubic_cell_side_angstrom": 10.587, "positions_angstrom": {"Al": [[3.632, 5.251, 6.071], [4.019, 5.106, 10.148], [2.659, 2.425, 4.008], [8.494, 2.016, 1.273], [0.739, 6.849, 2.289], [3.323, 8.299, 7.237], [8.13, 2.7, 9.076], [2.05, 3.433, 9.429], [2.27, 10.039, 9.475], [5.252, 1.506, 2.952], [8.451, 1.46, 5.911], [4.843, 0.161, 5.247], [8.346, 7.984, 10.323], [2.327, 1.453, 1.257]], "Hf": [[7.917, 6.731, 2.595], [2.094, 8.953, 4.447], [4.165, 8.067, 1.476], [5.984, 7.02, 7.692], [4.853, 2.264, 7.885], [7.462, 10.023, 2.531], [4.52, 4.915, 2.623], [5.53, 9.767, 9.81], [8.934, 5.801, 7.529], [9.199, 10.521, 8.886]], "O": [[1.917, 5.207, 6.111], [5.58, 6.81, 2.524], [4.105, 6.745, 6.855], [0.624, 5.538, 1.117], [5.259, 4.426, 0.753], [1.772, 7.029, 3.699], [5.562, 1.01, 6.551], [7.921, 6.398, 0.615], [3.859, 9.326, 5.741], [7.536, 5.178, 3.81], [1.316, 8.004, 1.086], [7.536, 9.499, 9.661], [8.541, 0.053, 4.704], [10.572, 6.577, 8.467], [9.625, 7.343, 6.096], [2.165, 8.382, 8.668], [7.554, 2.784, 5.216], [9.444, 3.066, 2.346], [5.576, 1.052, 9.497], [0.642, 10.431, 8.425], [2.368, 5.19, 9.414], [2.843, 3.903, 3.002], [3.8, 8.716, 3.279], [4.103, 1.549, 1.503], [9.028, 1.505, 10.178], [1.725, 7.961, 6.178], [3.853, 3.247, 9.498], [8.616, 8.6, 1.497], [9.094, 9.554, 7.177], [9.685, 4.757, 6.031], [5.469, 3.285, 3.346], [9.226, 0.469, 2.081], [6.439, 8.211, 6.07], [6.414, 3.22, 8.706], [7.748, 7.042, 8.789], [4.594, 3.845, 6.549], [10.046, 2.11, 5.367], [1.152, 2.803, 8.075], [0.598, 9.483, 3.157], [3.52, 6.208, 0.992], [3.156, 0.615, 8.316], [6.994, 5.562, 6.69], [1.648, 2.87, 0.448], [1.532, 0.14, 0.393], [8.468, 1.535, 7.694], [1.159, 10.493, 5.42], [9.811, 6.73, 3.221], [3.909, 1.218, 4.154], [4.892, 8.704, 8.253], [2.232, 2.426, 5.679], [5.934, 9.143, 1.192], [7.534, 3.245, 0.319], [7.309, 8.302, 3.726], [5.935, 10.582, 3.83], [3.666, 9.353, 10.57], [8.749, 4.346, 8.865], [9.947, 8.746, 9.875], [4.631, 5.67, 4.597], [5.312, 5.946, 9.295], [6.772, 1.314, 1.788], [0.448, 4.376, 4.015], [1.481, 1.686, 2.856]], "Sc": [[6.249, 4.223, 5.227], [7.044, 5.034, 10.034], [1.639, 1.016, 7.069], [9.07, 3.825, 4.197], [0.777, 3.807, 2.105], [10.483, 0.658, 3.93], [5.579, 2.479, 0.298], [1.24, 6.7, 10.036], [0.257, 8.395, 7.565], [8.279, 8.76, 5.567], [0.012, 9.569, 1.218], [5.325, 7.727, 4.434], [0.751, 3.605, 6.25], [0.48, 6.225, 5.058]]}}, "run_times": ["melt and quench on the learned potential PET-MAD-S 1.6 (with VASP's single points, to correct its pressure), 5 runs (100 to 103 atoms): 6,026 to 8,691 s each on 4 vCPUs (AMD EPYC).", "r²SCAN+rVV10 relaxation in VASP, 6 runs (100 to 103 atoms): 343 to 873 s each on 16 vCPUs (AMD EPYC, Intel Xeon).", "r²SCAN response to a field in VASP, 4 runs (100 to 103 atoms): 1,775 to 2,508 s each on 16 vCPUs (AMD EPYC).", "r²SCAN+rVV10 force constants in VASP, 4 runs (100 to 103 atoms): 590 to 774 s each on 16 vCPUs (AMD EPYC, Intel Xeon).", "r²SCAN+rVV10 elastic constants in VASP, 5 runs (100 to 103 atoms): 808 to 1,529 s each on 16 vCPUs (AMD EPYC, Intel Xeon).", "HSE06 levels in VASP, 4 runs (100 to 103 atoms): 258 to 341 s each on 16 vCPUs (AMD EPYC).", "r²SCAN optical spectrum in VASP, 4 runs (100 to 103 atoms): 468 to 917 s each on 16 vCPUs (AMD EPYC, Intel Xeon).", "r²SCAN+rVV10 elastic constants in VASP, with no result: 798 s on 16 vCPUs (Intel Xeon).", "melt and quench on the learned potential PET-MAD-S 1.6 (103 atoms): 8,009 s on 4 vCPUs (AMD EPYC)."]}